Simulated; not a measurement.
{"formula": "Sr2Ge2Se5", "space_group": "P2_1/c", "property": "point defect", "of": {"defect": "interstitial H"}, "method": {"name": "DD-RSH-CAM supercell at one k-point, with the atoms held where r²SCAN+rVV10 left them after a search in PBEsol, and corrected for its size", "program": "VASP 6.6.1, with our DFT code for the band gap and the permittivities, and pydefect 0.10.1 for the correction", "known_error": "Hydrogen's levels were 0.13 eV from measured ones on average in eight semiconductors."}, "notes": ["Charges from +1 to −1 were calculated, in a supercell of 72 atoms whose images lie 12.1 Å apart. There, at one mean-value k-point, away from Γ, VASP relaxed 13 defect structures with PBEsol, and then, with r²SCAN+rVV10, the best at each charge that the defect held. A relaxation stops, often at its first step in the second functional, once it is predicted to gain under 4 meV more in the first or 8 meV in the second, and that gain is counted. One that runs out of steps may have up to 50 meV left. The size correction (after Kumagai and Oba) uses a static permittivity of 11.5 to 15.6 by axis.", "Only its likeliest places were calculated, so a lower one may have been missed. Only the nearest neighbours are listed, so longer bonds may be left out.", "The remaining notes are on the crystal's structure and ground state.", "The gap in r²SCAN+rVV10 is typically 20 to 30% too narrow, by our tests."], "caution": "Some of these results are doubtful; see the notes after them.", "values": {"host_band_gap_eV": 2.53, "stable_charges": null, "transition_levels": [{"charges": "+1/-1", "above_valence_band_eV": null, "below_conduction_band_eV": null}]}, "structure": {"cell": {"a": 8.451, "b": 12.29, "c": 12.094, "beta": 130.58}, "sites": [["Sr", "4e", 0.0142, 0.1625, 0.4685], ["Sr", "4e", 0.4597, 0.6971, 0.5211], ["Ge", "4e", 0.1589, 0.0507, 0.1638], ["Ge", "4e", 0.4861, 0.0195, 0.6879], ["Se", "4e", 0.0656, 0.2056, 0.2214], ["Se", "4e", 0.0996, 0.0887, 0.9406], ["Se", "4e", 0.253, 0.5575, 0.9575], ["Se", "4e", 0.3224, 0.5079, 0.286], ["Se", "4e", 0.4776, 0.7125, 0.7928]], "relaxed_in": "r²SCAN+rVV10", "starting_structure": "a calculated one from the Materials Project"}, "ground_state": {"method": "r²SCAN+rVV10", "program": "our DFT code", "energy_above_hull_meV_per_atom": 0, "magnetic_order": "none"}, "notes_on_the_results": {"notes": ["VASP then ran DD-RSH-CAM on two of the defect's structures and on the perfect cell, with the atoms held. Those are the states that were stable in r²SCAN or might become so, and the hybrid hasn't tested any other charge. The valence-band top is the perfect cell's highest level, moved by r²SCAN's step from its k-point to the true top, and the gap of 2.5 eV is DD-RSH-CAM's by our DFT code. DD-RSH-CAM's share of exact exchange falls from 100% at short range to 14% at long range, which is the inverse of the crystal's electronic permittivity, and is half way between at 0.4 Å.", "As the Fermi level rises through the gap, the defect's charge seems to go from +1 to −1. (+1/−1) isn't settled: at a charge of 0, the search for a trapped electron found only one that has at most a quarter of its orbital on any one atom, and whose depth this method can't give. Such a carrier can still be a small polaron that one atom shares with its neighbours. By r²SCAN or r²SCAN+rVV10, with the self-interaction taken out, most that we examined had over two thirds of their orbital on seven atoms. Whatever that state's energy, the charges +1 and −1 cross 1.89 eV above the valence-band top and 0.64 eV below the conduction-band bottom, so the donor level is at least that deep. The charge of −1 may not be stable at all, since the state at a charge of 0 may lie lower.", "Counting from the valence-band top, the study from r²SCAN+rVV10's energies, in HSE06's gap of 2.1 eV, has (+1/−1) unsettled at 1.59 eV.", "At a charge of +1, it has 1 Se at 1.51 Å. At a charge of −1, it has 1 Ge at 1.62 Å."]}, "run_times": {"this_property": ["Our DFT code, r²SCAN DFPT permittivity and Born charges with their ground state (36 atoms, 24 k-points, further k-points of its own for the field's response): 2.6 min on 16 vCPUs (AMD EPYC).", "Our DFT code, RPA@r²SCAN dielectric matrix at one q-point with its ground state (36 atoms, 1 k-point, 3,980 empty bands, 100 eV screening cutoff): 4.9 min on 16 vCPUs (AMD EPYC).", "Our DFT code, DD-RSH-CAM single point (36 atoms, 8 k-points): 4.0 min on 32 vCPUs (Intel Xeon).", "Our DFT code, DD-RSH-CAM's screened stand-in single point with band energies (36 atoms, 8 k-points, bands at 2 k-points): 22 min on 32 vCPUs (Intel Xeon).", "Our DFT code, r²SCAN single point (36 atoms, 12 k-points): 48 s on 4 vCPUs (AMD EPYC).", "Our DFT code, r²SCAN single point (36 atoms, 54 k-points): 38 s on 16 vCPUs (AMD EPYC).", "Our DFT code, r²SCAN single point with band energies, 3 runs (36 atoms, 12 k-points): from 33 s (bands at 29 k-points) to 57 s (bands at 54 k-points) on 16 vCPUs (AMD EPYC), summing to 2.0 min.", "Our DFT code, HSE06 single point with band energies (36 atoms, 8 k-points, bands at 2 k-points): 6.0 min on 32 vCPUs (AMD EPYC).", "Our DFT code, r²SCAN single point with band energies (36 atoms, 24 k-points, bands at 4 k-points): 19 s on 16 vCPUs (AMD EPYC).", "Our DFT code, r²SCAN DFPT Γ-point phonons, permittivity and Born charges with their ground state (36 atoms, 24 k-points, further k-points of its own for the field's response): 7.3 min on 16 vCPUs (AMD EPYC).", "pydefect, finite-size charge corrections, 29 runs: 2 to 3 s each on 4 vCPUs (AMD EPYC), summing to 68 s.", "Its runs, timed or not, include those on the perfect crystal, and the semilocal search for the defect's structures."]}}